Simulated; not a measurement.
{"step": "WOF4* → WOF3* + F*", "covered_by": "I*, 7 in the cell, or 5.6 a nm²", "face": "tetragonal WSi₂(112)", "about": "Part of a network of reactions for the thermal atomic layer deposition of WSi2 on itself. The slab was cut from the crystal at rev-vdW-DF2's lattice (a = 3.226, c = 7.858 Å), and is 8.4 Å thick, with its lowest 57% of atoms held and Si outermost. In rev-vdW-DF2 it had the lowest surface energy of 19 endings of 9 low-index faces that aren't polar, each in its smallest cell, at chemical potentials midway between those of the film's equilibria with its two neighbouring solids. In rev-vdW-DF2's tests of this slab with Cl, CO and an adatom, a finer k-mesh than the energies' moved an energy of adsorption by up to 0.005 eV (0.3%), a wider cell (where the site was the same) by 0.04 eV (2.4%), and more held layers by 0.09 eV (5.5%), where the percentages are of those energies' mean size. Its outer atoms shift off their symmetric places, in patterns that lie within 0.02 eV a cell of one another. The film is taken to be this form of the crystal, though it may grow in another, or be amorphous.", "method": "Plane-wave PAW DFT in our DFT code. rev-vdW-DF2 made the structures and vibrations, from starts that learned potentials proposed, and r²SCAN+rVV10, optB88-vdW and RPBE are single points on those structures. optB88-vdW is close kin to rev-vdW-DF2, so their agreement shows little. RPBE has no dispersion, so it binds large fragments too weakly, to the slab and to each other. A star marks what is adsorbed. Energies are electronic, with no zero-point energy unless they say so. PET-MAD ran with D3 dispersion. The slab is W24Si60, with its lowest 48 atoms held, in a cell of 1.24 nm² by 27.5 Å, with a dipole correction. Its k-mesh is 2×2 shifted for structures and 3×3 for energies, which are extrapolated from a Gaussian smearing of 0.2 eV. Each energy had a search for lower electronic states. rev-vdW-DF2's also tested for a magnet, and the other methods have spin only where it found one. In a bond or a structure the slab's atoms are marked (s) and the layer's (l), and z is from the slab's highest atom under the layer alone. Atoms count as bonded within 1.22 times the sum of their covalent radii plus 0.1 Å, and hollows of different stacking aren't told apart. Wavenumbers are with the slab held still, so by the reduced mass the stretch of a bond to one of its atoms is too low, by up to about half where that atom is much the lighter. The layer is held still too, so the stretch of a heavy atom's bond to one of its light atoms can be several times too low. The layer's copies are spectators, and whatever the equation names is added to them. Every structure has that same count, which stay whole on the slab but are arranged anew, and its energy is taken against the layer alone, as its own search arranged it, which needn't be the lowest way. What is added can squeeze the spectators into the rest of a small cell, which can cost more than on a wide face at this coverage. Only a metal atom that is added, bare or in a complex, may bond to spectators, and not if one of its ligands is their like. Any other bond to one counts as another species, and so as another step. Whether such a layer would form, or last at a process's temperature, isn't tested here. Each reactant and product is at its lowest found, in a cell of its own with the whole layer. But WOF4* was sought by landing the free molecule, so a lower form may lie behind a barrier. A path may pass through such a form, and the values still count from the given one.", "the_layer_alone_in_rev-vdW-DF2": {"copies_by_their_bonds": {"I to 1 Si": 6, "I to 2 Si and 1 W": 1}, "it_rebuilds_the_face": "It moves atoms of the slab by up to about 1.4 Å."}, "search": "The learned potential PET-MAD began 18 scans and 40 guesses with the bonds half made, tried tops in 80 further arrangements of the spectators, and refined the lowest. DFT tried 3 of its lowest paths, and a lower one may exist. Moves between sites, of the spectators too, are taken to be faster than the step.", "known_errors": ["Against 15 barriers of small molecules on Ru, Rh, Ir and NiAl, derived from measurements (three are those of functionals that match molecular beams, one of them RPBE), the mean absolute error was 0.41 eV (46% of the mean size) in rev-vdW-DF2, 0.50 (55%) in r²SCAN+rVV10, 0.35 (39%) in optB88-vdW and 0.16 (18%) in RPBE. On average rev-vdW-DF2 put the 7 from the gas 0.56 eV (77%) too low, the 5 splittings on the surface 0.29 eV (31%) too low and the 3 recombinations 0.28 eV (22%) too high. In rev-vdW-DF2, 29 differences between them of over 0.2 eV (0.87 on average) were 58% off, and 86% had the right sign. So rev-vdW-DF2 missed our pass mark (0.2 eV and 25%, with differences under 50% off and 85% right in sign). RPBE met it. Trends between faces are barely tested. No measured case had a halogen, a precursor or a large ligand, or was on Mo or a silicide.", "In all 26 whole reactions that were checked against tabulated enthalpies (of metal halides, carbonyls and RuO₄), all four methods put the way from the gaseous precursor to the film too far uphill, by a mean 1.6 to 1.9 eV a molecule (47% to 57% of the mean size). Their spread doesn't show this error, and how it's shared among the steps is unknown.", "That check is of clean faces. Among spectators only two values were checked, water's binding among O on Ru and CO's barrier to burning among O on Rh (with 0.44 of a layer, against the measured 0.5), and the mean absolute error was 0.18 eV (20% of the mean size) in rev-vdW-DF2, 0.33 (37%) in r²SCAN+rVV10, 0.18 (21%) in optB88-vdW and 0.27 (30%) in RPBE. These are too few for a pass.", "A lower arrangement may exist. A fragment that is no step's reactant has seldom had such a start.", "Of 161 random states and tops on covered faces, a search twice as long from another seed found one lower by over 0.1 eV for 29 (18%), by 1.12 eV at most, and only a higher one for 25. It found one for 1 of the 2 that had none.", "In 14 random cases with no spin in the narrower cells, VASP's r²SCAN+rVV10 gave the saddles' heights over their two ends within 0.008 eV of this program's on average (1.0% of their mean size), and 0.04 eV at worst."], "outcome": "The top is a saddle that was converged on DFT's forces, with a negative curvature along its mode. DFT relaxations from its two sides gave the structures before and after it. Those could stop at 0.05 eV/Å, so either may be a shelf and no true minimum.", "top_above_the_reactants_eV": {"covered": {"rev-vdW-DF2": 1.09, "r²SCAN+rVV10": 1.06, "optB88-vdW": 1.05, "RPBE": 1.71, "range": "0.66 eV, 54% of their mean size (0.04 eV without RPBE)"}, "clean": {"rev-vdW-DF2": 0.03, "r²SCAN+rVV10": -0.23, "optB88-vdW": 0.07, "RPBE": 0.45}}, "top_above_the_free_molecule_eV": {"covered": {"rev-vdW-DF2": 0.67, "r²SCAN+rVV10": 0.5, "optB88-vdW": 0.49, "RPBE": 1.97, "range": "1.48 eV, 163% of their mean size (0.18 eV without RPBE)", "signs": "agree"}, "clean": {"rev-vdW-DF2": -0.53, "r²SCAN+rVV10": -0.85, "optB88-vdW": -0.63, "RPBE": 0.43}}, "rise_of_the_top_from_the_clean_face_eV": {"rev-vdW-DF2": 1.21, "r²SCAN+rVV10": 1.36, "optB88-vdW": 1.11, "RPBE": 1.53, "range": "0.42 eV, 32% of their mean size (0.25 eV without RPBE)", "signs": "agree"}, "rates": {"about": "By transition-state theory, at kT/h over the highest in free energy of the top and the two sides, with no tunnelling, diffusion or count of equivalent paths. Where two fragments meet, a constant is per site, and is to be multiplied by both coverages. The adsorbate's atoms vibrate harmonically on a rigid slab, with imaginary modes and those under 50 cm⁻¹ raised to that, which understates the entropy of what is loosely bound. They leave out the layer's own vibrations and the entropy of its arrangements. The products apart have no energy here, so no rise to them is counted.", "°C": [200, 300, 400], "forward": {"rev-vdW-DF2_zero_point_change_to_the_top_eV": -0.03, "rev-vdW-DF2_prefactor_over_the_top_at_300_°C_per_s": "1.0e+12", "log10_rate_constant_per_s": {"rev-vdW-DF2": [0.7, 2.7, 4.1], "r²SCAN+rVV10": [1.0, 2.9, 4.3], "optB88-vdW": [1.1, 3.0, 4.4], "RPBE": [-6.0, -2.8, -0.6], "range": [7.1, 5.8, 5.0], "range_without_RPBE": [0.4, 0.3, 0.3]}}, "from_the_gas": {"about": "Of an ideal gas that is trapped at every collision, and then either leaves or takes this step, on 15 sites a nm². It assumes a free way to where the path begins, which may be a ready hole in the layer, so the real chance may be orders of magnitude lower.", "collisions_per_site_and_s_at_10_Pa": [4900.0, 4400.0, 4100.0], "log10_chance_per_collision_if_the_way_in_is_free": {"rev-vdW-DF2": [-11.9, -10.5, -9.5], "r²SCAN+rVV10": [-10.1, -9.0, -8.2], "optB88-vdW": [-9.9, -8.8, -8.0], "RPBE": [-25.7, -21.9, -19.1], "range": [15.8, 13.1, 11.1], "range_without_RPBE": [2.0, 1.7, 1.5]}}}, "in_rev-vdW-DF2": {"apart": {"WOF4*": "it lies clear of the slab"}, "along_the_path": {"before": {"eV_against_the_top_on_the_structures_mesh": -0.18, "parting_W1–F3_Å": 2.11, "bonded": "F to 1 Si; W to a spectator's I"}, "top": {"eV_against_the_top_on_the_structures_mesh": 0.0, "parting_W1–F3_Å": 2.6, "bonded": "F to 1 Si; W to a spectator's I"}, "after": {"eV_against_the_top_on_the_structures_mesh": -0.38, "parting_W1–F3_Å": 3.7, "bonded": "F to 1 Si; W to a spectator's I"}}, "at_the_top": {"bonds_to_the_slab_Å": {"F3–Si(s)": [1.69]}, "own_bonds_Å": {"W1–F2": 1.89, "W1–F4": 1.89, "W1–F5": 1.84, "W1–O6": 1.7}, "bader_charge_e": -0.74, "bader_charges_e": {"W1": 2.76, "F2": -0.66, "F3": -0.88, "F4": -0.62, "F5": -0.56, "O6": -0.78}, "work_function_eV": {"the_layer_alone": 5.13, "with_it": 5.23}, "moment_of_the_cell_μB": 0.37, "wavenumbers_cm-1": "40i 29 50 77 103 136 155 177 190 212 219 263 287 480 585 629 681 992", "to_the_nearest_spectators_Å": ["W1–I(l) 2.88", "O6–I(l) 3.17", "F3–I(l) 3.28"], "structure_Å": "W1 0.00 0.00 3.42; F2 0.43 1.18 2.00; F3 0.01 -1.61 1.38; F4 -1.06 -1.01 4.60; F5 0.19 1.34 4.67; O6 1.41 -0.93 3.50; Si(s) 0.12 -1.67 -0.30; I(l) -2.65 0.28 2.32; I(l) 3.23 -0.39 0.96; I(l) -2.10 -4.13 1.31"}}, "notes": ["WOF4* is bound differently on the clean face (W to 1 Si), so the two faces' values are of unlike states.", "On the clean face, the saddle's mode hardly changes the reacting W–F distance, so it's mainly another motion, such as a turn, a slide or an approach to the slab.", "Where a top lies below the reactants or the products, the barrier is only the rise to the higher of those.", "In RPBE the reactant lies above the free molecule at this structure, so barriers and rates from that state mean little there."], "doubts": ["Some of these results are doubtful; see the notes after them."], "notes_on_the_results": {"doubts": ["WOF4*, with the layer, moves an atom of the slab by about 1.39 Å, so it doesn't simply lie on the face as that was cut.", "The top, with the layer, moves an atom of the slab by about 1.44 Å, so it doesn't simply lie on the face as that was cut."]}, "run_times": ["a search for a fragment's layers with the learned potential PET-MAD (102 atoms): 2,948 s on 16 vCPUs (AMD EPYC).", "anneals by molecular dynamics, and relaxations with a learned potential, and not DFT (91 atoms): 115 s on one shared H100.", "relaxations with a learned potential, and not DFT (91 atoms): 1 s on one shared H100.", "rev-vdW-DF2 relaxation of a slab in our DFT code, 5 runs (91 atoms): 72 to 141 s each on 16 vCPUs (AMD EPYC).", "rev-vdW-DF2 single point on a slab in our DFT code, with a search for lower electronic states, 4 runs (91 to 97 atoms): 22 to 387 s each on 16 vCPUs (AMD EPYC, Intel Xeon).", "a search for a fragment's poses with the learned potential PET-MAD (90 atoms): 1,081 s on 16 vCPUs (AMD EPYC).", "a search for a step's saddles with the learned potential PET-MAD, 2 runs (90 to 97 atoms): 2,298 to 2,718 s each on 16 vCPUs (AMD EPYC, Intel Xeon).", "a search for a fragment's poses among spectators with the learned potential PET-MAD (97 atoms): 818 s on 16 vCPUs (Intel Xeon).", "rev-vdW-DF2 search for a saddle and its ends in our DFT code, with the learned potential PET-MAD choosing the steps (97 atoms): 3,348 s on 16 vCPUs (Intel Xeon).", "r²SCAN+rVV10 single point on a slab in our DFT code, with a search for lower electronic states, 2 runs (91 to 97 atoms): 123 to 710 s each on 16 vCPUs (AMD EPYC, Intel Xeon).", "optB88-vdW single point on a slab in our DFT code, with a search for lower electronic states, 2 runs (91 to 97 atoms): 58 to 338 s each on 16 vCPUs (Intel Xeon).", "RPBE single point on a slab in our DFT code, with a search for lower electronic states, 2 runs (91 to 97 atoms): 47 to 270 s each on 16 vCPUs (AMD EPYC, Intel Xeon).", "rev-vdW-DF2 force constants of an adsorbate by finite differences in our DFT code (97 atoms): 1,377 s on 16 vCPUs (Intel Xeon)."]}